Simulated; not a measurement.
{"formula": "BaAu2GeTe2S2", "space_group": "C2", "property": "band gap under pressure", "method": {"name": "r²SCAN+rVV10, from cells of slightly less and more volume with the shape and atoms relaxed, at 0 K", "program": "dft", "known_error": "In our tests of r²SCAN on nine mostly stiff crystals without moments, the gap's dE/d ln V was on average 1.0 eV from the measured one and its dE/dP 7 meV per GPa, though a soft crystal's error per GPa can be many times that."}, "notes": ["The slopes leave out spin–orbit coupling, which can change them.", "The remaining notes are on the crystal's structure and ground state.", "Without spin–orbit coupling, a narrow gap in r²SCAN+rVV10 of a compound of Sb, Te, Hg or Tl can be too wide as well as too narrow."], "caution": "Some of these results are doubtful; see the notes after them.", "structure": {"cell": {"a": 10.332, "b": 8.424, "c": 6.775, "beta": 127.82}, "sites": [["Ba", "2a", 0, 0, 0], ["Au", "2b", 0, 0.3296, 0.5], ["Au", "2b", 0, 0.6792, 0.5], ["Ge", "2a", 0, 0.4719, 0], ["Te", "4c", 0.1936, 0.6567, 0.3802], ["S", "4c", 0.1536, 0.3227, 0.9394]], "relaxed_in": "r²SCAN+rVV10", "starting_structure": "a calculated one from the Open Quantum Materials Database"}, "values": {"gap_slope_with_pressure_meV_per_GPa": null, "gap_slope_with_log_volume_eV": null, "least_direct_gap_slope_with_log_volume_eV": null, "hydrostatic_bulk_modulus_GPa": 24.9}, "ground_state": {"method": "r²SCAN+rVV10", "program": "dft", "energy_above_hull_meV_per_atom": 119, "band_gap_eV": 0.91, "band_gap_with_spin_orbit_eV": 0.87, "magnetic_order": "none"}, "notes_on_the_results": {"notes": ["With 2% less and more volume (steps of 0.02 in ln V), and the shape and atoms relaxed, the pressure changes by +0.53 and −0.46 GPa, which is a bulk modulus of 24.9 GPa. Each 1% of volume changes a by 0.78%, b by 0.10% and c by −0.12%, and the angles too.", "The r²SCAN+rVV10 gap changes by −28 meV when squeezed and by +53 meV when stretched. Those make no single slope. The squeezed side alone gives a dE/d ln V of 1.40 eV and the stretched side 2.64, and neither counts as a result.", "The least direct gap changes by −28 meV when squeezed and by +53 meV when stretched. Those make no single slope. The squeezed side alone gives a dE/d ln V of 1.40 eV and the stretched side 2.64, and neither counts as a result.", "Its elastic constants didn't settle whether the structure is mechanically stable, and these results are for it with its symmetry kept."]}, "run_times": {"this_property": ["r²SCAN+rVV10 relaxation in a fixed cell, 9 runs (8 atoms, 180 k-points): from 21 s (3 steps) to 39 s (6 steps) on 16 vCPUs (AMD EPYC), summing to 4.2 min.", "r²SCAN+rVV10 single point with band energies, 3 runs (8 atoms, 100 k-points, bands at 68 k-points): 12 to 19 s each on 16 vCPUs (AMD EPYC), summing to 45 s.", "Together these used 80 vCPU-minutes."]}}